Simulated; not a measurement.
{"formula": "Ca3Ga2Ge3", "space_group": "Cmcm", "property": "orbital make-up of the electronic states", "method": {"name": "r²SCAN, with Löwdin's projections of the states", "program": "our DFT code", "known_error": "In our tests on 61 crystals, our DFT code and VASP agreed within 0.05 eV on a centre and 1 point on a share nine times in ten, but another choice of orbitals often changes a share by 10 to 60% of itself, and typically moves a centre by 0.1 eV, or by 0.3 for an early metal's d and 0.7 for a metal's p."}, "notes": ["Our DFT code projects the states on free atoms' orbitals, made orthogonal by Löwdin's method, and our own script averages over energy, so counts and shares are approximate.", "A shell's centre is the mean energy of the middle 80% of its filled states, over all its element's atoms, and its marks are the means around their 10% and 90% points. Its count includes its share of the bonds, so a formally empty shell has one too.", "Energies are from the Fermi level, and states are counted down to −17 eV. A shell may have gaps between its marks, so its centre is a mean and needn't be a level. Weight in a distant band can pull a mark far out, and the centre too.", "Densities of states are of both spins, and are converged to about 5%, except beside narrow peaks and in dips. Those at the Fermi level are averaged over about 0.1 eV, so beside a steep edge they take in its tail.", "The rest of the states lies in shells that aren't named, such as most elements' outer s, or in no orbital, as between the atoms. Most metals' empty p shells aren't projected on, so their neighbours' counts and shares take in part of that weight.", "The empty d shell of Ca is projected on for the shares, and not for the counts.", "The d shell of Ca is wide enough to take in part of the neighbours' states, so its weight at the Fermi level can be too high."], "structure": {"cell": {"a": 4.281, "b": 11.442, "c": 15.041}, "sites": [["Ca", "4c", 0, 0.0466, 0.25], ["Ca", "8f", 0, 0.3436, 0.1081], ["Ga", "8f", 0, 0.3801, 0.6258], ["Ge", "4c", 0, 0.7721, 0.25], ["Ge", "8f", 0, 0.096, 0.0373]], "relaxed_in": "r²SCAN", "starting_structure": "a calculated one from the Alexandria database"}, "values": {"filled_shells": {"Ga 4s": {"electrons_per_atom": 1.2, "centre_eV": -6.82, "lower_mark_eV": -10.2, "upper_mark_eV": -3.0}, "Ga 4p": {"electrons_per_atom": 2.5, "centre_eV": -3.06, "lower_mark_eV": -8.9, "upper_mark_eV": -0.6}, "Ge 4s": {"electrons_per_atom": 1.4, "centre_eV": -8.66, "lower_mark_eV": -10.9, "upper_mark_eV": -4.0}, "Ge 4p": {"electrons_per_atom": 3.3, "centre_eV": -2.78, "lower_mark_eV": -6.5, "upper_mark_eV": -0.8}}, "states_at_the_fermi_level_per_eV_per_atom": 0.37, "mean_states_per_eV_per_atom_in_ranges_from_the_fermi_level": {"−1.5 to 0 eV": 0.36, "−0.3 to 0 eV": 0.37, "0 to 0.3 eV": 0.32, "0 to 1.5 eV": 0.35}, "shares_at_the_fermi_level_percent": {"Ge 4p": 37, "Ca 3d": 33, "Ga 4p": 20, "Ga 4s": 3, "Ge 4s": 3, "the rest": 5}, "states_at_the_fermi_level_per_eV_per_atom_of_its_element": {"Ca 3d": 0.33, "Ga 4s": 0.043, "Ga 4p": 0.29, "Ge 4s": 0.025, "Ge 4p": 0.36}}, "ground_state": {"method": "r²SCAN", "program": "our DFT code", "energy_above_hull_meV_per_atom": 87, "magnetic_order": "none"}, "notes_on_the_results": {"notes": ["Within 1.5 eV of the Fermi level the density of states, per eV and atom and averaged over about 0.1 eV, is highest (0.56) at −0.70 eV. It stays above half of that from −0.93 to +0.62 eV. Within 1.5 eV of the Fermi level it is lowest (0.23) at −1.05 eV."]}, "run_times": {"this_property": ["Our DFT code, r²SCAN single point with density of states, 2 runs (16 atoms, 243 k-points, 1,280-point k-mesh for the density of states): 68 to 90 s each on 16 vCPUs (Intel Xeon).", "Of these, the runs added for the analysis of the shells (methods run: r²SCAN) used 18 vCPU-minutes.", "Of these, the runs added for the analysis of the Fermi level (methods run: r²SCAN) used 24 vCPU-minutes.", "A calculation may also rest on runs that weren't added for it."]}}